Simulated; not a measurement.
{"formula": "(O2)RuF5", "space_group": "Immm", "property": "electric field gradients and quadrupole couplings", "method": {"name": "r²SCAN+rVV10", "program": "dft", "known_error": "In our tests on 74 crystals, none a known magnet or with a U, 83 quadrupole couplings lay typically 10% from the measured ones, but small ones can be far off, and in four salts with nearly degenerate d orbitals Fe's Mössbauer splittings were mostly 1.6 to 3 times too large."}, "notes": ["The gradients are for atoms at rest. Vzz is the tensor's principal value of largest size. A coupling is the size of eQVzz/h, for the isotope's tabulated quadrupole moment Q (Stone, IAEA, INDC(NDS)-0833, 2021). A site's number counts its element's sites in the structure's order.", "The gradients are those of the magnetic state, whose order, uneven filling of the orbitals or slight distortion can give a site a gradient or an asymmetry that the structure's symmetry forbids. Where it makes a site's atoms differ, the largest is given. An NQR line leaves out the hyperfine field of that order, which would split it.", "The remaining notes are on the crystal's structure and ground state.", "r²SCAN+rVV10 can give a metal moments that are too large, or that the real one lacks, and can choose the wrong order."], "caution": "Some of these results are doubtful; see the notes after them.", "values": {"sites": {"Ru": {"Vzz_1e21_V_per_m2": 23.0, "asymmetry": 0.01, "isotope": "101Ru", "quadrupole_coupling_size_MHz": 256, "highest_NQR_line_MHz": 76.9}, "O": {"Vzz_1e21_V_per_m2": 12.6, "asymmetry": 0.14, "Vzz_axis": "along a (towards a neighbouring O)", "isotope": "17O", "quadrupole_coupling_size_MHz": 7.82, "highest_NQR_line_MHz": 2.34}, "F1": {"Vzz_1e21_V_per_m2": 23.3, "asymmetry": 0.01}, "F2": {"Vzz_1e21_V_per_m2": 12.3, "asymmetry": 0.45}}}, "structure": {"cell": {"a": 3.974, "b": 7.338, "c": 8.197}, "sites": [["Ru", "2a", 0, 0, 0], ["O", "4f", 0.3504, 0.5, 0], ["F", "2b", 0, 0.5, 0.5], ["F", "8l", 0, 0.1776, 0.1585]], "relaxed_in": "r²SCAN+rVV10", "starting_structure": "a calculated one from the Alexandria database"}, "ground_state": {"method": "r²SCAN+rVV10", "program": "dft", "energy_above_hull_meV_per_atom": 67, "magnetic_order": "antiferromagnetic"}, "notes_on_the_results": {"notes": ["By Löwdin's projections, O's p orbital along the axis of Vzz holds 1.18 electrons, and the two across it 1.45 each on average. These counts move charge from anions to cations, so they compare only between sites with like neighbours, and to about 0.03 electron. In our tests such counts followed large changes of a gradient, but not always those of about 10%.", "At Ru, F1 and F2, a coarser mesh of k-points may change the gradient by up to a quarter, or by 0.04 × 10²¹ V/m² where it is small.", "The remaining notes are on the crystal's structure and ground state.", "The crystal's O₂ or O₃ groups have unpaired electrons, which r²SCAN+rVV10 spreads into a band. The superoxides of K, Rb and Cs are really insulators (Kováčik et al., 2012, arXiv:1206.1423), and this crystal may well be one too.", "The ground state leaves out spin–orbit coupling, which is strong on Ru, and can change or remove the moments, and with them the order and any gap."]}, "run_times": {"this_property": ["r²SCAN+rVV10 single point with electric field gradients, 2 runs (16 atoms, spin-polarised): 22 s (360 k-points) and 57 s (792 k-points) on 16 vCPUs (AMD EPYC).", "r²SCAN+rVV10 single point (16 atoms, 540 k-points, spin-polarised): 54 s on 16 vCPUs (AMD EPYC).", "Together these used 35 vCPU-minutes."]}}